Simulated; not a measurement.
{"property": "adsorption energy", "adsorbate": "NiCp2", "adsorbate_name": "bis(cyclopentadienyl)nickel", "adsorbate_formula": "C10H10Ni", "surface": "TiN(111), with a full layer of NH in the places of the next N", "series": ["Adsorption of the compounds MCp2 on TiN(111), with a full layer of NH in the places of the next N, changing the central atom M"], "definition": "The energy of the slab with one adsorbate, less those of the relaxed clean slab and the free adsorbate, so that a negative one means binding. It has no zero-point, thermal or spin–orbit term.", "method": "Plane-wave PAW DFT, with a dipole correction and Gaussian smearing of 0.2 eV, extrapolated to none. r²SCAN+rVV10 relaxed the slabs at a cutoff of 570 eV with a shifted 2×2 mesh, and their energies are single points with a shifted 3×3 mesh. rev-vdW-DF2 and vdW-DF2 each relaxed the lowest structure and its references again, with no search of its own (so a looser form may be lower in it) and with the slab scaled to its own lattice, at 510 eV (570 for vdW-DF2). The free adsorbate is in a box, at Γ with 0.01 eV of smearing, relaxed from a conformer that the learned potential OrbMol chose. The DFT code's cutoffs are the middle of a smooth edge, and its single points have its search for lower electronic states. Its runs with the adsorbate are spin-polarised, with a free moment.", "slab": "The slab was cut from the bulk crystal, with 7 atomic layers, of which 4 are Ti. The lowest 3 are held at the bulk's places. A held layer of O covers its back. Its cell has 48 Ti, 48 N, 12 H and 12 O, and one adsorbate on one side, which is 1.08 per nm².", "search": "The learned potential PET-MAD with D3 and another learned potential proposed poses from 240 starts and 48 further moves. DFT took a few steps in 15 trials, and went on to relax 5. The search was for the whole molecule, and didn't look for its reactions, whose products may lie much lower. A further search with PET-MAD, from 80 more starts, let the molecule's ligands slip on its metal, and DFT's trials include its best whole poses. Starts were put in contact, so a barrier may lie between the gas and a structure here.", "known_errors": "This sort of face wasn't checked against measurements. On others r²SCAN+rVV10 mostly bound small adsorbates too strongly, with mean errors of 23% for atoms, radicals and CO on bare metals, 31% for other molecules there and 41% on bare conducting compounds. Against the RPA on its own structures, on Cu, Ru, Mo and TiN, r²SCAN+rVV10 bound molecules more strongly by 0.42 eV on average (44%, in 38 cases), and atoms and radicals by 0.45 eV (12%, in 17). rev-vdW-DF2 did so by 21% and 13%. In 70 random cases, two searches that were at least as thorough as this one differed by over 0.05 eV in five (by up to 1.2 eV, or about 50%), and in a sixth only one of them found a minimum with the molecule whole. So a lower structure is missed in a few per cent or more. In 25 cases, 1.3 to 2 times the area moved the energy by 0.02 eV on average (1%), and 0.19 at most. On ten metallic faces two more held layers moved CO's and O's energies by 0.06 eV on average (2%), and by 0.13 at most.", "notes": ["The full, ordered layer is an idealised ending."], "adsorption_energy_eV": {"r²SCAN+rVV10": -0.6, "rev-vdW-DF2": -0.5, "vdW-DF2": -0.51}, "agreement": "The 3 functionals agree on the sign. They span 0.10 eV, or 17% of r²SCAN+rVV10's value.", "log10_of_the_desorption_rate_per_s": {"about": "Only an estimate, which takes the binding energy for the barrier. Its prefactor of 1e16 per second is assumed, and could be off by two or three powers of ten. Each 0.1 eV of error in the energy is about another, and r²SCAN+rVV10 mostly binds too strongly, so the true rate is probably higher, and may lie outside the range. A reaction may come first.", "150 °C": {"r²SCAN+rVV10": 9, "range_over_the_functionals": [9, 10]}, "300 °C": {"r²SCAN+rVV10": 11, "range_over_the_functionals": [11, 12]}}, "in_r²SCAN+rVV10": {"geometry": {"about": "A bond here is a distance within 0.4 Å of the sum of two covalent radii, or 0.3 Å with H.", "binding": "No atom of it is within bonding distance of the surface, and it has no ordinary hydrogen bond.", "pair_that_comes_nearest_to_a_bond_ang": {"adsorbate C to surface H": 2.52}, "height_of_its_lowest_C_over_the_outermost_N_ang": 3.19, "largest_move_in_the_slab_but_for_H_ang": {"Ti": 0.02}, "shortest_distance_to_its_periodic_images_ang": 4.86}, "parts_of_the_energy_eV": {"straining_the_slab": 0.02, "straining_the_adsorbate": 0.0, "between_its_periodic_images_without_the_slab": -0.01, "joining_the_two_in_those_shapes": -0.61}, "rVV10's_term_within_the_whole_eV": -0.46, "bader_charges_e": {"net_on_the_adsorbate's_atoms": -0.01}, "dipole_of_the_free_adsorbate_debye": 0.0, "work_function_clean_and_covered_eV": [2.49, 2.5], "moments_muB": {"free_adsorbate": 2.0, "clean_slab": 0.0, "slab_with_the_adsorbate": 1.99, "of_which_on_the_adsorbate_by_hirshfeld": 1.99}, "other_relaxed_structures": [{"binding": "No atom of it is within bonding distance of the surface, and it has no ordinary hydrogen bond.", "energy_from_the_same_zero_eV": -0.57}], "structure": {"about": "In Å, from the slab's nearest atom, with z along the outward normal.", "cell_ang": [[10.347, 0.0, 0.0], [-5.174, 8.961, 0.0], [0.0, 0.0, 31.0]], "adsorbate": ["Ni 1.23 -2.41 3.22", "C 1.57 -4.31 2.25", "C 2.79 -3.58 2.29", "C 3.13 -3.37 3.66", "C 2.11 -3.97 4.45", "C 1.15 -4.55 3.58", "H 1.04 -4.61 1.35", "H 3.35 -3.23 1.43", "H 3.99 -2.84 4.02", "H 2.07 -3.96 5.53", "H 0.25 -5.06 3.88", "C 0.25 -0.88 4.41", "C -0.69 -1.45 3.52", "C -0.25 -1.21 2.19", "C 0.98 -0.49 2.27", "C 1.29 -0.28 3.64", "H 0.21 -0.91 5.49", "H -1.58 -1.99 3.80", "H -0.73 -1.53 1.29", "H 1.58 -0.17 1.43", "H 2.16 0.22 4.03"], "nearest_atoms_of_the_slab": ["H 0.00 0.00 0.00", "H 2.71 -4.70 0.00", "H 0.10 -3.10 0.02", "H -2.60 -1.58 0.02", "H 2.63 -1.62 0.03", "H 0.04 -6.15 0.02", "H 2.65 1.44 0.02", "H 5.28 -3.11 0.02", "N 0.06 -0.09 -1.01", "N 2.66 -4.59 -1.00", "N 0.07 -3.09 -0.99", "N -2.52 -1.59 -0.99", "N 0.07 -6.08 -0.99", "N 2.65 -1.60 -0.99", "N 2.65 1.39 -0.99", "N 5.24 -3.09 -0.99", "Ti 0.93 -4.58 -2.06", "Ti 3.52 -3.09 -2.06", "H 2.66 -7.57 0.02", "H 0.05 2.87 0.02", "Ti 0.93 -1.59 -2.05", "Ti -1.66 -0.10 -2.07", "H -2.53 -4.60 0.02", "Ti -1.66 -3.08 -2.05", "Ti 0.94 1.40 -2.07"]}}, "as_the_other_functionals_relaxed_it": {"rev-vdW-DF2": {"lattice_longer_by_percent": 0.1, "distance_from_its_C_to_H_ang": 2.57}, "vdW-DF2": {"lattice_longer_by_percent": 2.5, "distance_from_its_C_to_H_ang": 2.67}}, "orbital_levels_from_the_vacuum_eV": {"about": "An empty level within 1.2 eV of the vacuum is left out.", "r²SCAN+rVV10": {"free_adsorbate": {"highest_filled": -4.05, "lowest_empty": -2.15}}}, "runs_below": "They are those on the slab with its adsorbate, and any that ran out of memory. The references' had like inputs, and are left out with their warnings. The first steps were stopped after six on purpose, which the DFT code can call a failure.", "run_times": ["relaxations with a learned potential, and not DFT (141 atoms): 45 s on one shared H100.", "search for poses with the learned potential PET-MAD-S 1.6.0 and D3, 2 runs (141 atoms): 1,226 to 2,313 s each on 16 vCPUs (AMD EPYC, Intel Xeon).", "r²SCAN+rVV10 first steps from several poses in the DFT code, 4 runs (141 atoms): 1,649 to 6,314 s each on 8 vCPUs (Intel Xeon).", "r²SCAN+rVV10 relaxation, 5 runs (141 atoms): 193 to 3,410 s each on 8 vCPUs (AMD EPYC, Intel Xeon).", "run in the DFT code that needed more memory: 865 s on 16 vCPUs (Intel Xeon).", "r²SCAN+rVV10 single point (141 atoms): 640 s on 32 vCPUs (Intel Xeon).", "r²SCAN+rVV10 single point, 4 runs (141 atoms): 507 to 1,386 s each on 16 vCPUs (AMD EPYC, Intel Xeon).", "run in the DFT code that needed more memory, 2 runs: 353 to 398 s each on 8 vCPUs (AMD EPYC, Intel Xeon).", "rev-vdW-DF2 relaxation (141 atoms): 2,863 s on 8 vCPUs (Intel Xeon).", "rev-vdW-DF2 single point (141 atoms): 376 s on 16 vCPUs (Intel Xeon).", "vdW-DF2 relaxation (141 atoms): 2,106 s on 16 vCPUs (Intel Xeon).", "vdW-DF2 single point (141 atoms): 407 s on 16 vCPUs (AMD EPYC)."]}